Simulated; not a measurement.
{"formula": "GaTaO4", "space_group": "C2/m", "property": "Bader charges", "method": {"name": "r²SCAN, with Bader's analysis of the density", "program": "our DFT code", "known_error": "In our tests on over 100 crystals, our DFT code's and VASP's mean charges of an element differed by 0.01 e in the median, and by about 0.3 e at most, in perchlorates, where our DFT code's match a calculation with all the electrons."}, "notes": ["Sites are numbered by element in the order of the structure's list, and are given only where an element's atoms differ by 0.05 e or more.", "A Bader charge is not an oxidation state: in a salt it's usually smaller, and in an alloy it also counts how the atoms share the space.", "Our own script averages the atoms' charges, and gives any maximum of the density on a bond between two like atoms of a non-metal or metalloid to those atoms.", "The values leave out spin–orbit coupling.", "The remaining notes are on the crystal's structure and ground state.", "In a wide-gap oxide of Ti, V, Nb, Ta, Mo or W, the gap in r²SCAN is typically 0 to 15% below the measured edge of absorption, by our tests."], "caution": "The crystal's structure or ground state is in some doubt; see the notes after the results.", "structure": {"cell": {"a": 12.487, "b": 3.753, "c": 6.683, "beta": 106.94}, "sites": [["Ga", "4i", 0.0938, 0, 0.1951], ["Ta", "4i", 0.1911, 0, 0.769], ["O", "4i", 0.0647, 0, 0.8818], ["O", "4i", 0.1259, 0, 0.4925], ["O", "4i", 0.2722, 0, 0.1543], ["O", "4i", 0.3556, 0, 0.7932]], "relaxed_in": "r²SCAN", "starting_structure": "a calculated one from the Alexandria database"}, "values": {"mean_charges_e": {"Ga": 2.05, "Ta": 2.99, "O": -1.26}, "charges_of_unlike_sites_e": {"O1": -1.27, "O2": -1.16, "O3": -1.31, "O4": -1.29}, "mean_basin_volumes_Å3": {"Ga": 7.5, "Ta": 9.7, "O": 14.2}}, "ground_state": {"method": "r²SCAN", "program": "our DFT code", "energy_above_hull_meV_per_atom": 58, "magnetic_order": "none"}, "notes_on_the_results": {"notes": ["The remaining notes are on the crystal's structure and ground state.", "The crystal lies 58 meV per atom above another structure of this formula, one built by analogy with a form of InTaO₄, in space group P2/c."]}, "run_times": {"this_property": ["Our DFT code, r²SCAN single point with Bader charges (12 atoms, 240 k-points): 21 s on 4 vCPUs (AMD EPYC)."]}}